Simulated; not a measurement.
{"formula": "Y12Co6Pt", "space_group": "Im-3", "property": "relaxed structure and formation energy", "method": {"name": "r²SCAN", "program": "dft", "known_error": "On magnetic metals in our tests, it missed measured formation enthalpies by 0.08 eV per atom and volumes by 2% on average. Its competing phases and elements may have used any of our builds. Put on one zero, their energies agreed within 0.13 meV per atom in nine of ten, but about one magnetic run in fifty ended in another state."}, "notes": ["A learned potential took the relaxation's first steps, and DFT finished it. No distortion of lower symmetry was looked for, except any that an order of spins or orbitals brings, so the crystal may be unstable against one.", "The values with spin–orbit coupling rest on a further run, with no atom moved and the spins started along c. All the others leave it out.", "The hull is built from a list of measured and predicted phases of these elements, in the same method. Most of those were relaxed by a learned potential and then loosely by DFT, which in a few left the potential's cell as it was.", "In our tests the cohesive energies of 22 transition metals missed by 0.4 eV per atom on average, and a compound carries its elements' errors in proportion.", "The states at the Fermi level are averaged over about 0.1 eV.", "The formation energy is relative to hcp Y (ferromagnetic in r²SCAN, unlike the real metal; the moments lower that metal by about 40 meV per Y atom), ferromagnetic fcc Co (lower in r²SCAN than its usual form) and fcc Pt.", "Our list of phases has no other structure of this formula, so none was compared.", "r²SCAN puts the magnetic metals Cr, Fe and Co too low in energy beside many of their compounds, so one that has been made can seem unstable, most of all where that element is among its competing phases. In our tests, the formation energies of CoSb, Co₂P, Zr₂Co, HfCo₂, FeGe, FeSi and Cr₃Si lay about 0.1 to 0.2 eV per atom above measured ones, but those of Pt's alloys with Cr or Fe (CrPt₃, FePt, FePt₃ and Fe₃Pt) lay about as far below.", "r²SCAN can give a metal moments that are too large, or that the real one lacks, and can choose the wrong order."], "caution": "Some of these results are doubtful; see the notes after them.", "values": {"formation_energy_eV_per_atom": -0.152, "energy_above_hull_meV_per_atom": 81, "cohesive_energy_eV_per_atom": 4.55, "band_gap_eV": 0.0, "states_at_fermi_level_per_eV_per_atom": 0.83, "unenhanced_sommerfeld_coefficient_mJ_per_K2_per_mol_of_atoms": 1.96, "density_g_per_cm3": 6.07, "volume_Å3_per_atom": 23.27, "magnetic_order": "ferrimagnetic", "kind_of_order_is_decided_in_this_method": false, "net_moment_μB_per_formula_unit": 0.13, "formation_energy_with_spin_orbit_eV_per_atom": -0.151, "band_gap_with_spin_orbit_eV": 0.0, "states_at_fermi_level_with_spin_orbit_per_eV_per_atom": 0.84, "dimensions_of_bonding": 3, "is_polar": false, "nearest_neighbours_Å": {"Co–Co": 2.16, "Y–Co": 2.71, "Y–Pt": 3.39}, "neighbours": {"Y": "4 Co (1 at 2.71, 2 at 2.88 and 1 at 3.46 Å), 1 Pt at 3.39 Å and 9 Y (4 at 3.54, 4 at 3.55 and 1 at 3.66 Å)", "Co": "1 Co at 2.16 Å and 8 Y (2 at 2.71, 4 at 2.88 and 2 at 3.46 Å)", "Pt": "12 Y at 3.39 Å [icosahedron]"}, "lowest_mixture_of_other_formulas": [{"formula": "YCo", "space_group": "R-3m", "share_of_atoms": 0.632, "formation_energy_eV_per_atom": -0.116, "structure_is_from": "the Materials Project"}, {"formula": "Y3Pt", "space_group": "Pnma", "share_of_atoms": 0.21, "formation_energy_eV_per_atom": -0.756, "structure_is_from": "the Materials Project"}, {"formula": "Y", "share_of_atoms": 0.158}], "energy_above_that_mixture_meV_per_atom": 81}, "structure": {"cell": {"a": 9.599}, "sites": [["Y", "24g", 0, 0.1905, 0.2974], ["Co", "12e", 0.1126, 0, 0.5], ["Pt", "2a", 0, 0, 0]], "relaxed_in": "r²SCAN", "before_relaxation": {"source": "a calculated one from the Alexandria database", "space_group": "Im-3", "cell": {"a": 9.579}, "sites": [["Y", "24g", 0, 0.193, 0.298], ["Co", "12e", 0.1136, 0, 0.5], ["Pt", "2a", 0, 0, 0]]}}, "notes_on_the_results": {"notes": ["The magnetic order is undecided, since the lowest states are too close to rank with confidence."]}, "run_times": {"relaxation_and_ground_state": ["The learned potential PET-OMat, first guess at the structure, which DFT may not use (19 atoms): 8 s on 4 vCPUs (AMD EPYC).", "r²SCAN single point, 2 runs (19 atoms): 14 s (5×5×5 k-mesh, light settings) and 36 s (3×3×3 k-mesh, spin-polarised) on 4 vCPUs (Intel Xeon).", "r²SCAN single point, 7 runs (spin-polarised): from 10 s (19 atoms, 5×5×5 k-mesh, light settings) to 61 s (38 atoms, 108 k-points) on 16 vCPUs, summing to 4.0 min.", "r²SCAN relaxation, 3 runs: from 17 s (19 atoms, 5×5×5 k-mesh, 5 steps) to 3.8 min (38 atoms, 54 k-points, spin-polarised, 6 steps) on 16 vCPUs (Intel Xeon), summing to 4.9 min.", "r²SCAN single point, 2 runs (spin-polarised, light settings): 2.8 min (19 atoms, 5×5×5 k-mesh) and 3.4 min (38 atoms, 54 k-points) on 16 vCPUs.", "r²SCAN single point with band energies, 3 runs (19 atoms, 6×6×6 k-mesh, spin-polarised): from 32 s (bands at 35 k-points) to 54 s (bands at 19 k-points) on 16 vCPUs, summing to 2.2 min.", "r²SCAN single point with density of states (19 atoms, 4×4×4 k-mesh, 8×8×8 k-mesh for the density of states, spin-polarised): 14 s on 16 vCPUs (AMD EPYC).", "r²SCAN+SOC single point with density of states (19 atoms, 4×4×4 k-mesh, 8×8×8 k-mesh for the density of states): 2.2 min on 16 vCPUs (AMD EPYC).", "Together these used 5.3 vCPU-hours."]}}